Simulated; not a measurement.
{"formula": "TaCoIr2", "space_group": "P4/mmm", "property": "plasma frequency and Fermi velocity", "method": {"name": "r²SCAN", "program": "The DFT code and BoltzTraP2 26.3.1", "known_error": "In our tests on 28 metals, its plasma frequencies missed the measured ones by 13% in the median and were mostly too high, most of all in the magnets Fe and FeSn, at 1.7 and 2.6 times the measured."}, "notes": ["BoltzTraP2 interpolated the bands from 180 irreducible k-points. The sums over the Fermi surface are at 300 K, without spin–orbit coupling. The plasma frequency is Drude's, unscreened. All electrons are taken to have one mean free path λ, which isn't calculated. Correlations that make electrons heavier are left out.", "These are the figures of the magnetic order that is given, and can change much with that order.", "The remaining notes are on the crystal's structure and ground state.", "r²SCAN puts the magnetic metals Cr, Fe and Co too low in energy beside many of their compounds, so one that has been made can seem unstable, most of all where that element is among its competing phases."], "caution": "The crystal's structure or ground state is in some doubt; see the notes after the results.", "values": {"plasma_frequency_eV": 4.0, "rms_fermi_velocity_1e5_m_per_s": 4.27, "resistivity_times_mean_free_path_1e-16_ohm_m2": 14.4, "lowest_plasma_frequency_eV": 3.72, "highest_plasma_frequency_eV": 4.51, "resistivity_times_mean_free_path_along_best_axis_1e-16_ohm_m2": 10.6, "resistivity_times_mean_free_path_along_worst_axis_1e-16_ohm_m2": 17.4}, "structure": {"cell": {"a": 3.882, "c": 3.739}, "sites": [["Ta", "1a", 0, 0, 0], ["Co", "1c", 0.5, 0.5, 0], ["Ir", "2e", 0, 0.5, 0.5]], "relaxed_in": "r²SCAN", "starting_structure": "a calculated one from the Alexandria database"}, "ground_state": {"method": "r²SCAN", "program": "dft", "energy_above_hull_meV_per_atom": 5, "magnetic_order": "antiferromagnetic"}, "notes_on_the_results": {"notes": ["The plasma frequency is 3.72 eV in the ab plane and 4.51 along c, with a root mean square of 4.00. On their own k-mesh, these sums have 0.47 states per eV and atom at the Fermi level.", "The resistivity times λ is 17.4 × 10⁻¹⁶ Ω m² in the ab plane and 10.6 along c, with a harmonic mean of 14.4.", "The remaining notes are on the crystal's structure and ground state.", "Only some starts reach its moments, and DFT often gives such a metal moments that the real one lacks, so this one's may not be real."]}, "run_times": {"this_property": ["r²SCAN single point with band energies, 3 runs (8 atoms, 784 k-points, spin-polarised): from 12 s (bands at 80 k-points) to 27 s (bands at 320 k-points) on 16 vCPUs (AMD EPYC), summing to 55 s.", "BoltzTraP2, band interpolation and Boltzmann transport, 2 runs (8 atoms): 11 s (14 bands, 80 irreducible k-points) and 14 s (16 bands, 180 irreducible k-points) on 4 vCPUs (AMD EPYC).", "Together these used 16 vCPU-minutes."]}}